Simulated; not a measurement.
{"formula": "Sc5Ru4Sn", "space_group": "P4/mmm", "property": "Mössbauer parameters", "of": {"nucleus": "119Sn"}, "method": {"name": "r²SCAN", "program": "dft", "known_error": "In our tests its isomer shifts missed 27 measured ones by 0.12 mm/s on average, and its splittings were typically a quarter off, and too large for tin(II)."}, "notes": ["The parameters are for atoms at rest. Velocities are for the γ ray of 23.87 keV. The splitting has the sign of eQVzz, for the excited level's tabulated quadrupole moment Q of −132 mb (Stone, IAEA, INDC(NDS)-0833, 2021).", "The isomer shift is against CaSnO₃ or SnO₂, from the density at the nucleus by a straight line that is fitted to the measured shifts of 27 sites. How well it ranks similar crystals hasn't been tested.", "Spin–orbit coupling is left out, which can move the gradients at and beside Sn. In our tests it moved some heavy elements' by next to nothing, and Bi's in Bi₂Se₃ by over half."], "structure": {"cell": {"a": 3.252, "c": 16.542}, "sites": [["Sc", "1a", 0, 0, 0], ["Sc", "2g", 0, 0, 0.1891], ["Sc", "2g", 0, 0, 0.3748], ["Ru", "2h", 0.5, 0.5, 0.0967], ["Ru", "2h", 0.5, 0.5, 0.2902], ["Sn", "1d", 0.5, 0.5, 0.5]], "relaxed_in": "r²SCAN", "starting_structure": "a calculated one from the Open Quantum Materials Database"}, "values": {"sites": {"Sn": {"isomer_shift_mm_per_s": 1.96, "quadrupole_splitting_mm_per_s": 0.86, "Vzz_1e21_V_per_m2": -10.3, "asymmetry": 0, "Vzz_axis": "along c"}}}, "ground_state": {"method": "r²SCAN", "program": "dft", "energy_above_hull_meV_per_atom": 16, "magnetic_order": "none"}, "notes_on_the_results": {"notes": ["By Löwdin's projections, Sn's valence shell holds 1.44 s and 3.09 p electrons, of which the p orbital along the axis of Vzz holds 1.16 electrons, and the two across it 0.97 each on average. These counts move charge from anions to cations, so they compare only between sites with like neighbours, and to about 0.03 electron. In our tests an imbalance of under 0.2 electron followed the gradient poorly. In a few test crystals an s electron was worth about +3.6 mm/s of shift, and a p electron −0.4."]}, "run_times": {"this_property": ["r²SCAN single point with electric field gradients, 2 runs (10 atoms): 11 s (1,176 k-points) and 17 s (2,352 k-points) on 16 vCPUs (AMD EPYC).", "r²SCAN single point (10 atoms, 484 k-points): 22 s on 4 vCPUs (AMD EPYC).", "Together these used 8.9 vCPU-minutes."]}}